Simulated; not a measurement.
{"series": "Exchange of OMe in SiMe(OMe)3 with a co-reactant, in the gas", "what_changes": "the co-reactant", "about": "These values are gathered from the members' own records, and the series may have further members that aren't given here. A pair of members is compared in the methods that have both. The methods disagree on it if two put it in opposite orders, each by more than any stated margin, and it's otherwise too close to tell if one is within that margin. Signs are counted likewise. A percentage is null where the mean size is within the margin. Agreement between methods doesn't show that they're right.", "quantities": [{"quantity": "the reaction's enthalpy at 298 K, in kJ/mol", "methods_and_checks": ["Single points, in Gaussian bases, on PBE0-D3(BJ) structures, with shared vibrational and spin–orbit terms. CCSD(T) is in a triple-zeta basis, with MP2's correction to quadruple zeta. A member may never have been made. The check that follows covers only the members that are marked as within it. On 30 measured exchange enthalpies (nearly all the mean, per ligand, of replacing all of a centre's halides, methyls or hydrides with HF or water), ωB97M-V is off by a mean of 5 kJ/mol (11%), and passes the marks that were set beforehand."], "members": [{"member": "HF, which leaves F on the centre and gives H–OMe", "ωB97M-V": -42.7, "PBE0-D3(BJ)": -41.6, "r²SCAN-D4": -45.5, "ωB97M(2)": -41.9, "CCSD(T)": -41.0}, {"member": "NH3, which leaves NH2 on the centre and gives H–OMe", "ωB97M-V": 48.1, "PBE0-D3(BJ)": 44.8, "r²SCAN-D4": 49.9, "ωB97M(2)": 48.7, "CCSD(T)": 50.5}, {"member": "H2O, which leaves OH on the centre and gives H–OMe", "ωB97M-V": 1.6, "PBE0-D3(BJ)": 0.8, "r²SCAN-D4": 0.6, "ωB97M(2)": 1.9, "CCSD(T)": 3.1}], "agreement": {"margin": 4.0, "all methods": {"on_each_member's_sign": {"agree": 2, "disagree": 0, "too_close_to_tell": 1}, "on_each_pair's_order": {"agree": 3, "disagree": 0}}, "PBE0-D3(BJ) against ωB97M-V": {"on_each_member's_sign": {"agree": 2, "disagree": 0, "too_close_to_tell": 1}, "on_each_pair's_order": {"agree": 3, "disagree": 0}, "mean_difference": -1.0, "mean_absolute_difference_as_percent_of_the_mean_size": 5.6, "mean_absolute_difference_in_changes_between_members_as_percent_of_their_mean_size": 4.8}, "r²SCAN-D4 against ωB97M-V": {"on_each_member's_sign": {"agree": 2, "disagree": 0, "too_close_to_tell": 1}, "on_each_pair's_order": {"agree": 3, "disagree": 0}, "mean_difference": -0.667, "mean_absolute_difference_as_percent_of_the_mean_size": 6.1, "mean_absolute_difference_in_changes_between_members_as_percent_of_their_mean_size": 5.1}, "ωB97M(2) against ωB97M-V": {"on_each_member's_sign": {"agree": 2, "disagree": 0, "too_close_to_tell": 1}, "on_each_pair's_order": {"agree": 3, "disagree": 0}, "mean_difference": 0.567, "mean_absolute_difference_as_percent_of_the_mean_size": 1.8, "mean_absolute_difference_in_changes_between_members_as_percent_of_their_mean_size": 0.6}, "CCSD(T) against ωB97M-V": {"on_each_member's_sign": {"agree": 2, "disagree": 0, "too_close_to_tell": 1}, "on_each_pair's_order": {"agree": 3, "disagree": 0}, "mean_difference": 1.87, "mean_absolute_difference_as_percent_of_the_mean_size": 6.1, "mean_absolute_difference_in_changes_between_members_as_percent_of_their_mean_size": 1.0}}}, {"quantity": "the saddle point's enthalpy over the separate reactants at 298 K, in kJ/mol", "methods_and_checks": ["Single points, in Gaussian bases, on PBE0-D3(BJ) structures, with shared vibrational and spin–orbit terms. CCSD(T) is in a triple-zeta basis, with MP2's correction to quadruple zeta. A member may never have been made. The check that follows covers only the members that are marked as within it. A check on 9 measured activation energies (of β-hydride elimination from alkyls of B, Al and Ga, and of the decay of SiH4, Si2H6 and GeH4) missed its marks, as only 5 gave a saddle in PBE0. With ωB97M-V added for such saddles, 9 of the same cases give one, and ωB97M-V is off by a mean of 10 kJ/mol (6.3%), and most on Si2H6, whose saddle lies under its products. Its changes between like molecules are 83% off, and too few are clear for a verdict. Any complex of the two reactants isn't calculated here. Where a Lewis acid meets a base such as NH3 or H2O, the barrier from their complex can be higher by 100 kJ/mol or more."], "members": [{"member": "HF, which leaves F on the centre and gives H–OMe", "ωB97M-V": 48.1, "PBE0-D3(BJ)": 49.6, "r²SCAN-D4": 40.4, "ωB97M(2)": 53.5, "CCSD(T)": 58.7}, {"member": "NH3, which leaves NH2 on the centre and gives H–OMe", "ωB97M-V": 121.9, "PBE0-D3(BJ)": 111.2, "r²SCAN-D4": 111.5, "ωB97M(2)": 125.9, "CCSD(T)": 128.5}, {"member": "H2O, which leaves OH on the centre and gives H–OMe", "ωB97M-V": 92.4, "PBE0-D3(BJ)": 88.7, "r²SCAN-D4": 83.1, "ωB97M(2)": 96.5, "CCSD(T)": 98.7}], "agreement": {"margin": 4.0, "all methods": {"on_each_member's_sign": {"agree": 3, "disagree": 0}, "on_each_pair's_order": {"agree": 3, "disagree": 0}}, "PBE0-D3(BJ) against ωB97M-V": {"on_each_member's_sign": {"agree": 3, "disagree": 0}, "on_each_pair's_order": {"agree": 3, "disagree": 0}, "mean_difference": -4.3, "mean_absolute_difference_as_percent_of_the_mean_size": 6.1, "mean_absolute_difference_in_changes_between_members_as_percent_of_their_mean_size": 16.5}, "r²SCAN-D4 against ωB97M-V": {"on_each_member's_sign": {"agree": 3, "disagree": 0}, "on_each_pair's_order": {"agree": 3, "disagree": 0}, "mean_difference": -9.13, "mean_absolute_difference_as_percent_of_the_mean_size": 10.4, "mean_absolute_difference_in_changes_between_members_as_percent_of_their_mean_size": 3.7}, "ωB97M(2) against ωB97M-V": {"on_each_member's_sign": {"agree": 3, "disagree": 0}, "on_each_pair's_order": {"agree": 3, "disagree": 0}, "mean_difference": 4.5, "mean_absolute_difference_as_percent_of_the_mean_size": 5.1, "mean_absolute_difference_in_changes_between_members_as_percent_of_their_mean_size": 1.9}, "CCSD(T) against ωB97M-V": {"on_each_member's_sign": {"agree": 3, "disagree": 0}, "on_each_pair's_order": {"agree": 3, "disagree": 0}, "mean_difference": 7.83, "mean_absolute_difference_as_percent_of_the_mean_size": 9.0, "mean_absolute_difference_in_changes_between_members_as_percent_of_their_mean_size": 5.8}}}]}